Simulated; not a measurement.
{"formula": "La2NiTiO6", "space_group": "R-3", "property": "effective masses", "method": {"name": "r²SCAN+U without spin–orbit coupling or phonons, as the bare bands' conductivity masses, averaged over each edge's carriers at 300 K", "program": "The DFT code and BoltzTraP2 26.3.1"}, "notes": ["A carrier's mass is the harmonic mean over directions.", "The distance to the next band is the least at one k-point, among the states within 0.1 eV of the edge.", "The masses are averaged over magnetic domains.", "The moments are held in their order, which a real crystal may have lost at 300 K. Another order, even of nearly the same energy, can halve or double a heavy mass.", "These masses can depend strongly on the U, and with the same U two codes differed by a quarter in one of our tests. Real carriers in such a crystal may hop as small polarons, which are left out.", "The remaining notes are on the crystal's structure and ground state.", "In our tests on oxides of divalent Mn or Ni, the gap in r²SCAN with a U was mostly too narrow, by up to 1.8 eV.", "r²SCAN+U can choose the wrong magnetic order, or give one to a crystal that really has none."], "caution": "Some of these results are doubtful; see the notes after them.", "values": {"electron_mass_mₑ": 7.4, "electron_masses_by_direction_mₑ": {"in the ab plane": 7.5, "along c": 7.3}, "electron_density_of_states_mass_mₑ": 16, "effective_density_of_conduction_states_at_300_K_per_cm3": 1.6e+21, "distance_to_the_next_conduction_band_of_its_spin_eV": 0.0, "hole_mass_mₑ": 3.6, "hole_masses_by_direction_mₑ": {"in the ab plane": 3.8, "along c": 3.4}, "hole_density_of_states_mass_mₑ": 4.5, "effective_density_of_valence_states_at_300_K_per_cm3": 2.4e+20, "distance_to_the_next_valence_band_of_its_spin_eV": 0.01}, "structure": {"cell": {"a": 5.596, "c": 13.395}, "sites": [["La", "6c", 0, 0, 0.2493], ["Ni", "3a", 0, 0, 0], ["Ti", "3b", 0, 0, 0.5], ["O", "18f", 0.0106, 0.4341, 0.2488]], "relaxed_in": "r²SCAN+U (U = 2.4 eV on Ni and 1.4 eV on Ti)", "starting_structure": "a calculated one from the Alexandria database"}, "ground_state": {"method": "r²SCAN+U", "program": "dft", "energy_above_hull_meV_per_atom": 7, "magnetic_order": "antiferromagnetic"}, "notes_on_the_results": {"notes": ["The magnetic cell is twice as large as the crystal's primitive cell. That folds the bands, so the next band can be the same one, brought from another wavevector.", "The remaining notes are on the crystal's structure and ground state.", "The crystal lies 7 meV per atom above another structure of this formula, one from the Materials Project in space group P2_1/c."], "on_the_method": {"known_error": "We have no test on magnets or on bands as narrow as its electrons' and holes', whose masses depend strongly on the functional and the U, and whose real carriers often hop as small polarons."}}, "run_times": {"this_property": ["r²SCAN+U single point with band energies, 6 runs (20 atoms, 200 k-points, spin-polarised): from 28 s (bands at 1 k-point) to 95 s (bands at 320 k-points) on 16 vCPUs (AMD EPYC), summing to 6.9 min.", "BoltzTraP2, band interpolation and Boltzmann transport (20 atoms, 20 bands, 671 irreducible k-points): 15 s on 4 vCPUs (Intel Xeon).", "Together these used 1.9 vCPU-hours."]}}